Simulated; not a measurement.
{"formula": "WC", "space_group": "P-6m2", "property": "sound speeds, the Debye temperature, and rough estimates of the thermal conductivity", "method": {"name": "Christoffel's equation for sound, starting from the crystal as relaxed in RPBE", "program": "dft", "run_in": "RPBE", "by_quantity": ["Debye temperature, longitudinal speed of sound, transverse speed of sound: RPBE, from the elastic constants"], "in_general": "The elastic constants, from strained cells in the ground state's own method, give the speeds and the Debye temperature. Cahill's model gives the conductivity of a glass, and Slack's formula a rough one for the crystal, with no scattering calculated and the anharmonicity guessed from Poisson's ratio. In our test on 51 measured crystals, with r²SCAN's elastic constants, Slack's was typically off by a factor of 2.6, either way. The ground state's own program gives the stresses. Our own scripts fit the elastic constants to them, and apply the published formulas."}, "structure": {"cell": {"a": 2.933, "c": 2.857}, "sites": [["W", "1a", 0, 0, 0], ["C", "1d", "1/3", "2/3", 0.5]], "relaxed_in": "RPBE", "starting_structure": "a measured one from the Crystallography Open Database"}, "values": {"longitudinal_sound_speed_of_a_polycrystal_in_km/s": 6.96, "shear_sound_speed_of_a_polycrystal_in_km/s": 4.24, "Debye_mean_of_the_sound_speeds_in_km/s": 4.66, "highest_sound_speed_in_any_direction_in_km/s": 7.76, "lowest_sound_speed_in_any_direction_in_km/s": 3.87, "acoustic_impedance_of_a_polycrystal_in_MRayl": 106.3, "Debye_temperature_from_the_elastic_constants_in_K": 631, "least_lattice_thermal_conductivity_at_300_K_by_Cahill's_model_in_W/(m_K)": 1.4, "lattice_thermal_conductivity_at_300_K_by_Slack's_formula_in_W/(m_K)": null}, "notes_on_the_results": {"notes": ["Sound, from the elastic constants by the DFT code's RPBE: in a polycrystal 6.96 km/s lengthwise and 4.24 in shear, from a bulk modulus of 374 GPa, a shear modulus of 274 GPa and a density of 15.28 g/cm³. Its acoustic impedance is 106.3 MRayl.", "The three waves' speeds in km/s are 6.67, 4.37 and 3.87 along a; 7.76, 4.37 and 4.37 along c. Over all directions they range from 3.87 to 7.76.", "Debye temperature: 631 K, from a mean speed of 4.66 km/s, which is over the single crystal's directions and weights the slowest waves most.", "Cahill's model gives 1.40 W/(m K) at 300 K for the conductivity that its lattice would have as a glass, which is roughly the least that it could have.", "In RPBE it is a metal, whose electrons carry and scatter heat, so Slack's estimate is left out."]}, "run_times": {"this_calculation": ["RPBE relaxation in a fixed cell for the elastic constants, 2 runs (2 atoms, 22,736 k-points, 1 step): 9 to 21 s each on 4 vCPUs (Intel Xeon).", "RPBE relaxation in a fixed cell for the elastic constants, 2 runs (2 atoms, 22,736 k-points, 3 steps): 37 to 59 s each on 16 vCPUs (Intel Xeon).", "Together these used 28 vCPU-minutes."]}}